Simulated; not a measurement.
{"formula": "K6NiBr8", "space_group": "Fm-3m", "property": "magnetic ground state among collinear orders", "method": {"name": "r²SCAN+U+rVV10 (U = 2.4 eV on Ni)", "program": "dft", "known_error": "On oxides and halides with a U in our tests, it told rightly whether a magnet has a net moment or is an antiferromagnet in 158 of 184, missed measured ordered moments by 0.3 μB on average, and gave an order to 10 of 11 that really have none. Its competing phases and elements may have used any of our builds. Put on one zero, their energies agreed within 0.13 meV per atom in nine of ten, but about one magnetic run in fifty ended in another state."}, "notes": ["The moments are spins alone, and a site's is that within a sphere whose radius is about 0.4 of its atom's shortest bond.", "A label such as Br2 counts that element's sites, in the structure's order.", "In our tests on five chlorides and bromides, the gap in r²SCAN with a U was up to 1.5 eV too narrow."], "caution": "Some of these results are doubtful; see the notes after them.", "structure": {"cell": {"a": 12.852}, "sites": [["K", "24d", 0, 0.25, 0.25], ["Ni", "4a", 0, 0, 0], ["Br", "8c", 0.25, 0.25, 0.25], ["Br", "24e", 0.2046, 0, 0]], "relaxed_in": "r²SCAN+U+rVV10 (U = 2.4 eV on Ni)", "starting_structure": "a calculated one, made by putting other elements into a structure from the Materials Project or the Crystallography Open Database and relaxing it with the learned potential PET-OMat"}, "values": {"magnetic_order": "ferromagnetic", "kind_of_order_is_decided_in_this_method": false, "net_moment_μB_per_formula_unit": 2.0, "magnetisation_T": 0.044, "site_moments_μB": {"Ni": 1.68, "Br2": 0.04}, "list_of_orders": [{"order": "spins opposed in 2/3 of the Ni–Ni pairs at 9.09 Å", "energy_meV_per_magnetic_atom": -0.3}, {"order": "spins opposed in half of the Ni–Ni pairs at 9.09 Å", "energy_meV_per_magnetic_atom": -0.2}, {"order": "parallel spins", "energy_meV_per_magnetic_atom": 0}, {"order": "no moments", "energy_meV_per_magnetic_atom": 2267}]}, "ground_state": {"method": "r²SCAN+U+rVV10", "program": "dft", "energy_above_hull_meV_per_atom": 38}, "notes_on_the_results": {"notes": ["By their coarse meshes of k-points, the list's energies can be several meV off.", "The magnetic order is undecided, since the lowest states are too close to rank with confidence. One of them has opposed spins and no net moment, and the values are for another. The spins lie 9.1 Å or more apart and hardly couple, so they would be paramagnetic at all but the lowest temperatures.", "No state is clearly lower than this one, of those found from four collinear starts. The list's distances and energies, per Ni, are from rougher runs with fewer k-points, on the structure relaxed from parallel spins. With the full k-points, and relaxed only where that promised a gain, the best other state lies 0.3 meV per Ni lower. That is so slight that parallel spins are shown by convention. In the rougher runs, an opposed order at −0.2 meV per Ni has a gap in r²SCAN+U+rVV10 that is 0.08 eV wider than parallel spins'. In the list, the state at +2267 is a metal."]}}